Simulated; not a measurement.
{"formula": "RaLaNiRuO6", "space_group": "I-4", "property": "electric field gradients and quadrupole couplings", "method": {"name": "r²SCAN+U (U = 2.4 eV on Ni)", "program": "our DFT code", "known_error": "In our tests on 74 crystals, none a known magnet or with a U, 83 quadrupole couplings lay typically 10% from the measured ones, but small ones can be far off, and in four salts with nearly degenerate d orbitals Fe's Mössbauer splittings were mostly 1.6 to 3 times too large."}, "notes": ["The gradients are for atoms at rest. Vzz is the tensor's principal value of largest size. A coupling is the size of eQVzz/h, for the isotope's tabulated quadrupole moment Q (Stone, IAEA, INDC(NDS)-0833, 2021). A site's number counts its element's sites in the structure's order.", "The gradient at Ni is less sure than the known error says. In our repeats of gradients over 0.3 × 10²¹ V/m² that passed our other checks, our DFT code's and VASP's sizes differed by over a quarter at 17 of 48 sites of Ni and 12 of 44 of Ir, against 4% of all others.", "We haven't compared a gradient at Ra with measurement, so the known error doesn't cover it.", "The values leave out spin–orbit coupling.", "The remaining notes are on the crystal's structure and ground state.", "Nearly all the compounds of Ra from which the hull is built are copies of like elements' compounds, so a missing competing phase is likelier than usual.", "The magnetic orders were compared without spin–orbit coupling, which is strong on Ru, and can change which is lowest.", "r²SCAN+U can choose the wrong magnetic order, or give one to a crystal that really has none."], "caution": "The crystal's structure or ground state is in some doubt; see the notes after the results.", "values": {"sites": {"Ra": {"Vzz_1e21_V_per_m2": -12.5, "asymmetry": 0.1}, "La": {"Vzz_1e21_V_per_m2": -11.8, "asymmetry": 0.11, "Vzz_axis": "along c", "isotope": "139La", "quadrupole_coupling_size_MHz": 58.5, "highest_NQR_line_MHz": 12.5}, "Ni": {"Vzz_1e21_V_per_m2": 1.18, "asymmetry": 0.43, "isotope": "61Ni", "quadrupole_coupling_size_MHz": 4.64, "highest_NQR_line_MHz": 2.39}, "Ru": {"Vzz_1e21_V_per_m2": 1.06, "asymmetry": 0.17, "isotope": "101Ru", "quadrupole_coupling_size_MHz": 11.7, "highest_NQR_line_MHz": 3.5}, "O1": {"Vzz_1e21_V_per_m2": 8.29, "asymmetry": 0.52, "isotope": "17O", "quadrupole_coupling_size_MHz": 5.13, "highest_NQR_line_MHz": 1.47}, "O2": {"Vzz_1e21_V_per_m2": 8.15, "asymmetry": 0.4, "isotope": "17O", "quadrupole_coupling_size_MHz": 5.05, "highest_NQR_line_MHz": 1.47}}}, "structure": {"cell": {"a": 5.628, "c": 8.135}, "sites": [["Ra", "2a", 0, 0, 0], ["La", "2b", 0, 0, 0.5], ["Ni", "2c", 0, 0.5, 0.25], ["Ru", "2d", 0, 0.5, 0.75], ["O", "4f", 0, 0.5, 0.5082], ["O", "8g", 0.2007, 0.2151, 0.73]], "relaxed_in": "r²SCAN+U (U = 2.4 eV on Ni)", "starting_structure": "a guess, made by putting other elements into another crystal's structure, with its cell estimated from like compounds, by learned potentials and a fit to DFT's volumes"}, "ground_state": {"method": "r²SCAN+U", "program": "our DFT code", "energy_above_hull_meV_per_atom": 44, "magnetic_order": "antiferromagnetic"}, "notes_on_the_results": {"notes": ["The gradients are those of the magnetic state, whose order, uneven filling of the orbitals or slight distortion can give a site a gradient or an asymmetry that the structure's symmetry forbids. Where it makes a site's atoms differ, the largest is given. Vzz runs from +7.98 to +8.29 at O1. An NQR line leaves out the hyperfine field of that order, which would split it.", "The remaining notes are on the crystal's structure and ground state.", "A non-collinear magnetic order, of which none was calculated, is likely to be lower.", "In its magnetic order, a distortion shifts atoms by up to 0.02 Å, which is averaged out in the structure that is given.", "The crystal has moments on Ru, which has no U, and in our tests on such compounds the gap in r²SCAN+U was typically a third of HSE06's."]}, "run_times": {"this_property": ["Our DFT code, r²SCAN+U single point with electric field gradients (20 atoms, 216 k-points, spin-polarised): 60 s on 16 vCPUs (AMD EPYC)."]}}